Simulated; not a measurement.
{"formula": "Cs3AsO3S", "space_group": "P2_1/m", "property": "refractive index and optical absorption", "method": {"name": "r²SCAN+rVV10 by independent particles, moved to HSE06's gap, without excitons, local fields, phonons or spin–orbit coupling", "program": "dft", "known_error": "In our tests on 54 crystals with direct gaps over 1.2 eV, it missed the refractive index measured below the gap by 3% on average, while Abbe numbers were about a quarter too high, and absorption near the edge was often only half the measured."}, "notes": ["The remaining notes are on the crystal's structure and ground state.", "The gap in r²SCAN+rVV10 is typically 20 to 30% too narrow, by our tests."], "values": {"refractive_index_at_long_wavelengths": 1.79, "electronic_permittivity": 3.21, "refractive_index_at_589_nm": 1.82, "refractive_index_at_589_nm_by_polarisation": {"along b": 1.79, "at 48° from c": 1.79, "at 40° from a": 1.89}, "birefringence_at_long_wavelengths": 0.084, "birefringence_at_589_nm": 0.097, "abbe_number": 35, "onset_of_direct_absorption_at_1_per_μm_eV": 5.23, "onset_above_band_gap_eV": 0.35, "onset_of_direct_absorption_at_10_per_μm_eV": 5.82, "direct_absorption_at_589_nm_per_μm": 0, "efficiency_of_an_ideal_solar_cell_0.5_μm_thick_by_direct_absorption_percent": 0.0}, "structure": {"cell": {"a": 6.778, "b": 6.322, "c": 9.532, "beta": 98.47}, "sites": [["Cs", "2e", 0.1747, 0.25, 0.0279], ["Cs", "2e", 0.2367, 0.25, 0.5096], ["Cs", "2e", 0.7019, 0.25, 0.2413], ["As", "2e", 0.8139, 0.25, 0.7112], ["O", "2e", 0.7023, 0.25, 0.5406], ["O", "4f", 0.0411, 0.532, 0.2556], ["S", "2e", 0.5891, 0.25, 0.8551]], "relaxed_in": "r²SCAN+rVV10", "starting_structure": "a guess, made by putting other elements into another crystal's structure, and relaxing or resizing it with learned potentials"}, "ground_state": {"method": "r²SCAN+rVV10", "program": "dft", "energy_above_hull_meV_per_atom": 0, "magnetic_order": "none"}, "notes_on_the_results": {"notes": ["Every transition is moved up by 0.79 eV, which makes the least direct gap 4.88 eV, as in HSE06. That is also its band gap.", "The transition across r²SCAN+rVV10's least direct gap, at Γ, is weak: its Kane energy 2|p|²/m is 0.32 eV, as a mean over polarisations. The first transition at that point whose mean Kane energy is 1 eV or more lies 0.79 eV higher.", "Direct absorption that is under 1 per μm, but can still matter in a thick piece, begins at the least direct gap of 4.88 eV.", "Some polarisation reaches 1 per μm at 5.08 eV, and at 5.35 eV all of them do, a spread of 0.27 eV. The first polarisation lies along b and the last at 34° from a, 90° apart.", "Up to 12 eV, the mean ε₂, smoothed by 0.1 eV, has peaks of 3.5 at 6.6 eV, 3.7 at 7.2 eV and 3.9 at 9.4 eV.", "The onsets share the error of HSE06's gap. In our tests on crystals other than halides to which it gave 4 to 6 eV, HSE06 missed 14 measured band gaps by 0.4 eV on average, nearly always too narrow, and 28 edges of absorption by as much, either way."]}, "run_times": {"this_property": ["HSE06 single point with band energies (16 atoms, 18 k-points, bands at 7 k-points): 24 s on 16 vCPUs (Intel Xeon).", "r²SCAN+rVV10 single point with independent-particle optics (16 atoms, 48 k-points, 140 bands, k·p interpolation between the k-points): 67 s on 4 vCPUs (AMD EPYC).", "r²SCAN+rVV10 single point with independent-particle optics (16 atoms, 48 k-points, 1 k-point for the optics, 37 empty bands): 37 s on 4 vCPUs (AMD EPYC).", "Together these used 13 vCPU-minutes."]}}